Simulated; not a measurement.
{"formula": "C16H10N4O4", "space_group": "P-1", "property": "refractive index and optical absorption", "method": {"name": "r²SCAN+rVV10 by independent particles, moved to HSE06's gap, without excitons, local fields, phonons or spin–orbit coupling", "program": "dft", "known_error": "In our tests on three crystals of molecules or rare-gas atoms the refractive index was 6 to 9% too high, partly because their relaxed cells are denser than the measured ones."}, "notes": ["Local fields, which are strong in a molecule or a molecular ion, would lower the index most along its bonds, and can halve the birefringence, though they hardly changed a carbonate's.", "The onsets rest on HSE06's gap, which is too narrow in such crystals, and leave out excitons, which lower a real edge and so take back much of that error, or reverse it. In our two tests, that gap lay 0.3 and 0.4 eV above the measured edge of absorption.", "Coordinates of k are in the reciprocal axes of the conventional cell.", "The remaining notes are on the crystal's structure and ground state.", "In a crystal of molecules, the gap in r²SCAN+rVV10 was typically 35 to 45% narrower than by G₀W₀ in our tests."], "values": {"refractive_index_at_long_wavelengths": 1.77, "electronic_permittivity": 3.14, "refractive_index_at_589_nm": 1.83, "refractive_index_at_589_nm_by_polarisation": {"at 11° from a": 1.61, "at 33° from c": 1.84, "at 54° from b": 2.01}, "birefringence_at_long_wavelengths": 0.356, "birefringence_at_589_nm": 0.407, "abbe_number": 18, "onset_of_direct_absorption_at_1_per_μm_eV": 4.15, "onset_above_band_gap_eV": 0.06, "onset_of_direct_absorption_at_10_per_μm_eV": 4.31, "direct_absorption_at_589_nm_per_μm": 0, "efficiency_of_an_ideal_solar_cell_0.5_μm_thick_by_direct_absorption_percent": 0.0}, "structure": {"cell": {"a": 7.864, "b": 9.942, "c": 10.54, "alpha": 108.08, "beta": 106.39, "gamma": 100.33}, "sites": [["C", "2i", 0.0148, 0.2859, 0.4235], ["C", "2i", 0.0796, 0.834, 0.824], ["C", "2i", 0.1882, 0.8973, 0.3293], ["C", "2i", 0.2078, 0.6386, 0.2336], ["C", "2i", 0.2138, 0.7736, 0.2197], ["C", "2i", 0.2214, 0.9543, 0.9554], ["C", "2i", 0.2203, 0.5229, 0.1254], ["C", "2i", 0.24, 0.5497, 0.0075], ["C", "2i", 0.2379, 0.7899, 0.0975], ["C", "2i", 0.2599, 0.4366, 0.8937], ["C", "2i", 0.29, 0.0921, 0.9531], ["C", "2i", 0.2938, 0.0479, 0.5726], ["C", "2i", 0.277, 0.9367, 0.0866], ["C", "2i", 0.4037, 0.208, 0.0801], ["C", "2i", 0.4457, 0.7015, 0.6596], ["C", "2i", 0.4434, 0.1808, 0.2055], ["H", "2i", 0.0371, 0.7242, 0.4937], ["H", "2i", 0.034, 0.397, 0.4235], ["H", "2i", 0.145, 0.2588, 0.4368], ["H", "2i", 0.1548, 0.0355, 0.5754], ["H", "2i", 0.1949, 0.6232, 0.3283], ["H", "2i", 0.2121, 0.4156, 0.1322], ["H", "2i", 0.2491, 0.109, 0.8536], ["H", "2i", 0.3413, 0.1475, 0.5541], ["H", "2i", 0.3893, 0.0495, 0.6704], ["H", "2i", 0.4603, 0.3169, 0.0834], ["O", "2i", 0.0634, 0.2373, 0.177], ["O", "2i", 0.0776, 0.9637, 0.3004], ["O", "2i", 0.1254, 0.8195, 0.7096], ["O", "2i", 0.2973, 0.921, 0.4606], ["N", "2i", 0.2495, 0.6795, 0.993], ["N", "2i", 0.2816, 0.3467, 0.8043], ["N", "2i", 0.3557, 0.6054, 0.5519], ["N", "2i", 0.3848, 0.0479, 0.209]], "relaxed_in": "r²SCAN+rVV10", "starting_structure": "a measured one from the Crystallography Open Database"}, "ground_state": {"method": "r²SCAN+rVV10", "program": "dft", "energy_above_hull_meV_per_atom": 319, "magnetic_order": "none"}, "notes_on_the_results": {"notes": ["Every transition is moved up by 0.78 eV, which makes the least direct gap 4.09 eV, as in HSE06. That is also its band gap.", "The transition across r²SCAN+rVV10's least direct gap, at the zone-boundary point k = (0.5, 0, −0.5), is forbidden or nearly so: its Kane energy 2|p|²/m is under 0.01 eV. The first transition at that point whose mean Kane energy is 1 eV or more lies 0.26 eV higher.", "Some polarisation reaches 1 per μm at 4.13 eV, and at 4.42 eV all of them do, a spread of 0.29 eV. The first polarisation lies at 9° from c and the last at 38° from a, 80° apart.", "Up to 11 eV, the mean ε₂, smoothed by 0.1 eV, has peaks of 5.3 at 4.8 eV, 3.3 at 5.6 eV, 1.8 at 7.5 eV and 3.7 at 9.3 eV.", "The remaining notes are on the crystal's structure and ground state.", "Its volume ends 9% smaller than in the measured structure from which it began. The calculation leaves out thermal and zero-point expansion."]}, "run_times": {"this_property": ["HSE06 single point with band energies (68 atoms, 12 k-points, bands at 6 k-points): 56 s on 32 vCPUs (Intel Xeon).", "r²SCAN+rVV10 single point with independent-particle optics (68 atoms, 36 k-points, 288 bands, k·p interpolation between the k-points): 1.9 min on 16 vCPUs (Intel Xeon).", "r²SCAN+rVV10 single point with independent-particle optics (68 atoms, 36 k-points, 1 k-point for the optics, 97 empty bands): 61 s on 16 vCPUs (Intel Xeon).", "Together these used 76 vCPU-minutes."]}}